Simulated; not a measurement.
{"formula": "K2VH2F8", "space_group": "P2_1/c", "property": "relaxed structure and formation energy", "method": {"name": "r²SCAN+U (U = 1 eV on V)", "program": "dft", "known_error": "On oxides and halides with a U in our tests, it missed measured formation enthalpies by 0.03 eV per atom and volumes by 1% on average. Its competing phases and elements may have used any of our builds. Put on one zero, their energies agreed within 0.13 meV per atom in nine of ten, but about one magnetic run in fifty ended in another state."}, "notes": ["The hull is built from a list of measured and predicted phases of these elements, in the same method. Most of those were relaxed by a learned potential and then loosely by DFT, which in a few left the potential's cell as it was.", "The energies of the metals with a U, and of O₂, F₂ and Cl₂, each have a shift that is fitted to measured formation enthalpies.", "In our tests on fluorides of Cr and Co, the method favoured the metal's higher valence by about 0.2 eV per metal atom, which bears on the energy above the hull.", "A label such as F1 counts that element's sites, in the structure's order.", "The formation energy is relative to bcc K, V's fitted energy, H₂ molecules and F₂'s fitted energy.", "Our list of phases has no other structure of this formula, so none was compared.", "In our tests on five chlorides and bromides, the gap in r²SCAN with a U was up to 1.5 eV too narrow. We have tested no fluoride, whose gap may be several eV too narrow.", "r²SCAN+U can choose the wrong magnetic order, or give one to a crystal that really has none.", "A U can give moments to a compound with one d electron that really has none, as it does the metal SrVO₃, and VO₂, whose ions really pair."], "caution": "Some of these results are doubtful; see the notes after them.", "values": {"formation_energy_eV_per_atom": -2.722, "energy_above_hull_meV_per_atom": 0, "band_gap_eV": 1.54, "gap_is_direct": true, "least_direct_gap_eV": 1.54, "density_g_per_cm3": 2.64, "volume_Å3_per_atom": 13.71, "magnetic_order": "ferromagnetic", "kind_of_order_is_decided_in_this_method": false, "net_moment_μB_per_formula_unit": 1.0, "dimensions_of_bonding": 3, "is_polar": false, "nearest_neighbours_Å": {"H–F": 0.97, "V–F": 1.82, "K–F": 2.67}, "neighbours": {"K": "9 F at 2.67 to 2.89 Å", "V": "6 F (2 at 1.82, 2 at 1.83 and 2 at 1.91 Å) [VF₆ octahedron]", "H": "1 F at 0.97 Å, facing 1 F at 1.47 Å (F–H···F 172°)", "F1": "1 H at 1.47 Å (bonded to another atom), 1 V at 1.91 Å and 2 K at 2.77 and 2.86 Å", "F2 and F3": "1 V at 1.82 to 1.83 Å and 2 K at 2.67 to 2.81 Å", "F4": "1 H at 0.97 Å and 3 K (1 at 2.74, 1 at 2.85 and 1 at 2.89 Å)"}, "shortest_distances_of_other_pairs_Å": {"K–V": 3.71}, "lowest_mixture_of_other_formulas": [{"formula": "KH4F5", "space_group": "I4_1/a", "share_of_atoms": 0.385, "formation_energy_eV_per_atom": -2.013, "structure_is_from": "the Materials Project"}, {"formula": "K2VF6", "space_group": "C2/m", "share_of_atoms": 0.346, "formation_energy_eV_per_atom": -3.171, "structure_is_from": "OQMD"}, {"formula": "KVF5", "space_group": "P2_12_12_1", "share_of_atoms": 0.269, "formation_energy_eV_per_atom": -3.134, "structure_is_by_analogy": true}], "energy_above_that_mixture_meV_per_atom": -6}, "structure": {"cell": {"a": 5.242, "b": 7.974, "c": 8.534, "beta": 92.25}, "sites": [["K", "4e", 0.4271, 0.1866, 0.7104], ["V", "2a", 0, 0, 0], ["H", "4e", 0.1357, 0.6652, 0.0534], ["F", "4e", 0.0926, 0.2278, 0.9648], ["F", "4e", 0.1714, 0.0046, 0.1906], ["F", "4e", 0.2835, 0.5684, 0.4017], ["F", "4e", 0.2986, 0.6077, 0.0611]], "relaxed_in": "r²SCAN+U (U = 1 eV on V)", "before_relaxation": {"source": "a guess, made by putting other elements into another crystal's structure, and relaxing or resizing it with learned potentials", "space_group": "P2_1/c", "cell": {"a": 5.372, "b": 8.091, "c": 8.599, "beta": 92.56}, "sites": [["K", "4e", 0.4284, 0.1877, 0.7024], ["V", "2a", 0, 0, 0], ["H", "4e", 0.1424, 0.6763, 0.0555], ["F", "4e", 0.0849, 0.2271, 0.9647], ["F", "4e", 0.1968, 0.001, 0.1796], ["F", "4e", 0.2618, 0.5636, 0.3857], ["F", "4e", 0.3069, 0.624, 0.0634]]}}, "notes_on_the_results": {"notes": ["DFT reaches this structure both by itself and after a learned potential has taken the relaxation's first steps. No distortion of lower symmetry was looked for, except any that an order of spins or orbitals brings, so the crystal may be unstable against one.", "The lowest orders that were compared lie within 1 meV per magnetic atom of each other, so in this method the crystal would order only below about 10 K, if at all, unless other pairs of spins couple more strongly.", "The magnetic order is undecided, since the lowest states are too close to rank with confidence.", "Occupations of the d shells' natural orbitals, out of 1 for each spin, with U = 1 eV on V: V, majority 0.99, 0.31, 0.27, 0.19, 0.18 and minority 0.28, 0.25, 0.17, 0.16, 0.12.", "The electrons with a U may settle in several states, and this is the lowest that a search found in this cell.", "The band gap is direct, at the zone-boundary point k = (0.5, 0, 0). Both edges of the gap belong to the majority spin. The conduction bands are as low at Γ, to within 0.01 eV. Here k is in the reciprocal axes of the conventional cell."]}, "run_times": {"relaxation_and_ground_state": ["The learned potential PET-OMat, first guess at the structure, which DFT may not use (26 atoms): 9 s on 4 vCPUs (AMD EPYC).", "r²SCAN+U single point, 8 runs (26 atoms): from 10 s (24 k-points, light settings) to 43 s (24 k-points, spin-polarised) on 4 vCPUs (Intel Xeon), summing to 3.9 min.", "r²SCAN+U single point, 11 runs (spin-polarised): from 8 s (26 atoms, 32 k-points, light settings) to 95 s (52 atoms, 64 k-points) on 16 vCPUs, summing to 5.8 min.", "r²SCAN+U search for the lowest filling of the orbitals, 3 runs (26 atoms, 12 k-points, spin-polarised, light settings): 31 s to 3.6 min each on 4 vCPUs (Intel Xeon), summing to 6.7 min.", "r²SCAN+U relaxation, 3 runs (26 atoms, spin-polarised): from 14 s (16 k-points, 6 steps) to 30 s (24 k-points, 9 steps) on 16 vCPUs (Intel Xeon), summing to 59 s.", "r²SCAN+U single point with band energies, 2 runs (26 atoms, 128 k-points, spin-polarised): 29 s (bands at 21 k-points) and 49 s (bands at 76 k-points) on 16 vCPUs (Intel Xeon).", "Together these used 2.9 vCPU-hours."]}}